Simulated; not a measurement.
{"formula": "IrVI6", "space_group": "P-31m", "property": "band gap", "method": {"name": "HSE06, without phonons or spin–orbit coupling, but for the values that name the coupling", "program": "dft", "known_error": "In our tests on 44 magnetic insulators of 3d metals, HSE06 missed the measured gap, mostly an edge of absorption, by 0.7 eV on average, and was usually too wide."}, "notes": ["Whether the gap is direct is judged in the zone of the magnetic cell, which is twice as large as the crystal's primitive cell and folds its bands.", "HSE06 can hold up moments and open a false gap in a compound that is really a metal, as many with one d electron or a mixed valence are.", "That is with the moments along c, and is only an estimate, since a magnet's band edges may be other states in the two methods.", "The remaining notes are on the crystal's structure and ground state.", "r²SCAN+U+rVV10 can choose the wrong magnetic order, or give one to a crystal that really has none."], "caution": "The crystal's structure or ground state is in some doubt; see the notes after the results.", "structure": {"cell": {"a": 7.057, "c": 6.407}, "sites": [["Ir", "1a", 0, 0, 0], ["V", "1b", 0, 0, 0.5], ["I", "6k", 0.3119, 0, 0.2408]], "relaxed_in": "r²SCAN+U+rVV10 (U = 1 eV on V)", "starting_structure": "a calculated one, made by putting other elements into a structure from the Materials Project or the Crystallography Open Database and relaxing it with the learned potential PET-OMat"}, "values": {"band_gap_eV": 1.74, "gap_type": "indirect, but nearly direct", "least_direct_gap_eV": 1.76, "band_gap_with_spin_orbit_eV": 1.64, "sizes_of_the_largest_moments_within_atomic_spheres_μB": {"V": 1.96}}, "ground_state": {"method": "r²SCAN+U+rVV10", "program": "dft", "energy_above_hull_meV_per_atom": 34, "band_gap_eV": 0.74, "band_gap_with_spin_orbit_eV": 0.64, "magnetic_order": "antiferromagnetic", "kind_of_order_is_decided_in_this_method": false}, "notes_on_the_results": {"notes": ["The gap with spin–orbit coupling is HSE06's, less the 0.10 eV that the coupling takes from the gap in r²SCAN+U+rVV10 on this structure.", "The remaining notes are on the crystal's structure and ground state.", "The magnetic order is undecided, since the lowest states are too close to rank with confidence.", "The gap depends on the order: in r²SCAN+U+rVV10 and on the same k-points, another state, with a net moment of 2.0 μB per formula unit, has a gap that is 0.10 eV narrower."]}, "run_times": {"this_property": ["HSE06 single point with band energies (16 atoms, 18 k-points, bands at 6 k-points, spin-polarised): 52 s on 32 vCPUs (AMD EPYC)."]}}